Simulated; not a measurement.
{"formula": "K3LaY2Se6", "space_group": "C2/m", "property": "orbital make-up of the electronic states", "method": {"name": "r²SCAN+rVV10, with Löwdin's projections of the states", "program": "our DFT code", "known_error": "In our tests on 61 crystals, our DFT code and VASP agreed within 0.05 eV on a centre and 1 point on a share nine times in ten, but another choice of orbitals often changes a share by 10 to 60% of itself, and typically moves a centre by 0.1 eV, or by 0.3 for an early metal's d and 0.7 for a metal's p."}, "notes": ["Our DFT code projects the states on free atoms' orbitals, made orthogonal by Löwdin's method, and our own script averages over energy, so counts and shares are approximate.", "A shell's centre is the mean energy of the middle 80% of its filled states, over all its element's atoms, and its marks are the means around their 10% and 90% points. Its count includes its share of the bonds, so a formally empty shell has one too.", "Energies are from the valence-band top, and states are counted down to −12 eV, or −17 for K 3p, La 5d, Y 4d and Se 4p. A shell may have gaps between its marks, so its centre is a mean and needn't be a level. Weight in a distant band can pull a mark far out, and the centre too.", "The shares of the highest filled and the lowest empty state are means over any states that are degenerate with them. Those within 0.3 eV can differ, since a flatter band nearby can outweigh that state.", "The rest of the states lies in shells that aren't named, such as most elements' outer s, or in no orbital, as between the atoms. Most metals' empty p shells aren't projected on, so their neighbours' counts and shares take in part of that weight.", "The d shells of La and Y are wide enough to take in part of the neighbours' states, so their weight in the filled states can be too high.", "The f shell of La is empty in the free atom, so its count is mixed in from other states, and its weight in the filled states depends much on the projection.", "These states are calculated without spin–orbit coupling, which would split Se 4p.", "The remaining notes are on the crystal's structure and ground state.", "The gap in r²SCAN+rVV10 is typically 20 to 30% too narrow, by our tests."], "values": {"filled_shells": {"K 3p": {"electrons_per_atom": 6.0, "centre_eV": -12.99, "lower_mark_eV": -13.1, "upper_mark_eV": -12.8}, "La 5d": {"electrons_per_atom": 1.8, "centre_eV": null, "lower_mark_eV": null, "upper_mark_eV": -1.0}, "La 4f": {"electrons_per_atom": 0.2, "centre_eV": -0.81, "lower_mark_eV": -3.4, "upper_mark_eV": -0.3}, "Y 4d": {"electrons_per_atom": 1.7, "centre_eV": null, "lower_mark_eV": null, "upper_mark_eV": -1.0}, "Se 4p": {"electrons_per_atom": 4.9, "centre_eV": -1.36, "lower_mark_eV": -2.4, "upper_mark_eV": -0.5}}, "shares_within_0.3_eV_of_the_valence_band_top_percent": {"Se 4p": 93, "La 4f": 2, "Y 4d": 1, "La 5d": 1, "the rest": 2}, "shares_within_0.3_eV_of_the_conduction_band_bottom_percent": {"Y 4d": 48, "La 5d": 28, "Se 4p": 8, "La 4f": 1, "the rest": 15}, "shares_of_the_highest_filled_state_percent": {"Se 4p": 95, "La 4f": 3, "the rest": 1}, "shares_of_the_lowest_empty_state_percent": {"Y 4d": 49, "La 5d": 28, "Se 4p": 7, "the rest": 16}}, "structure": {"cell": {"a": 7.375, "b": 12.773, "c": 7.945, "beta": 108.06}, "sites": [["K", "2a", 0, 0, 0], ["K", "4g", 0, 0.3356, 0], ["La", "2d", 0, 0.5, 0.5], ["Y", "4h", 0, 0.167, 0.5], ["Se", "4i", 0.225, 0, 0.7101], ["Se", "8j", 0.2429, 0.3275, 0.7106]], "relaxed_in": "r²SCAN+rVV10", "starting_structure": "a calculated one from the Alexandria database"}, "ground_state": {"method": "r²SCAN+rVV10", "program": "our DFT code", "energy_above_hull_meV_per_atom": 6, "magnetic_order": "none"}, "notes_on_the_results": {"notes": ["Part of La 5d lies far down, among the s bands, which pull its lower mark down to −10.5 eV, and can pull its centre too, which comes out at −2.50 eV, so neither is given as a value.", "Part of Y 4d lies far down, among the s bands, which pull its lower mark down to −10.3 eV, and can pull its centre too, which comes out at −2.41 eV, so neither is given as a value.", "The highest energy at which K 3p holds most of the states is −12.88 eV, and the next band begins 0.90 eV above that."]}, "run_times": {"this_property": ["Our DFT code, r²SCAN+rVV10 single point with density of states (12 atoms, 4×4×4 k-mesh, 648-point k-mesh for the density of states): 82 s on 16 vCPUs (Intel Xeon)."]}}